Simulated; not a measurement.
{"material": "amorphous B₂Ca₂O₅ on monolayer WSe₂", "family": "amorphous insulators on monolayer channels", "design": {"channel": "WSe2", "host": "B", "guest": "Ca", "share": 0.5, "nitrogen": 0}, "what": "one periodic stack of amorphous B₂Ca₂O₅ and monolayer WSe₂, with two interfaces", "formula": "Ca32W12B32H8O84Se24", "method": "A stack is periodic, with one perfect trigonal prismatic sheet of 12 formula units between the two faces of a film of the insulator. The film was melted and quenched alone by the learned potential PET-MAD, with every mass set to 25 u, and four hydrogens on each face, which extra anions balance (two H₂O in an oxide). Restraints kept it within 21 Å, the anions apart, and each hydrogen on an anion near its face. That potential, with D3's dispersion, laid the sheet on the film and set the stack's height. Then r²SCAN+rVV10 relaxed its atoms for up to about eight steps at Γ, and r²SCAN at one other k-point lined up the sheet and the film's middle by the potentials at their atoms. The insulator's edges are medians over 6 cells of the glass alone, which PET-MAD quenched and r²SCAN relaxed. They are from PBE0 with 1/ε∞ of exact exchange, in one snapshot of PET-MAD's zero-point and 300 K vibrations. The sheet is cut from the 2H crystal, as r²SCAN+rVV10 relaxes that. Its edges are the free sheet's in HSE06, each moved as spin–orbit coupling moves r²SCAN's. The code is our DFT code, but for the crystal, the spin–orbit shifts and the glass's ε∞, which are VASP's.", "check_against_measurements": {"summary": "This method failed its check, against 20 barriers for holes by photoemission on MoS₂ and WS₂ of one or more layers. A change of insulator was 1.31 eV off (root mean square), where 0.5 was allowed and predicting no change gives 1.28. The values were 1.0 eV off, and the worst, one each of TiO₂ and ZnO, 2.5 eV. Three changes of channel on silica were 0.95 eV off, against 0.57. Six conduction edges by internal photoemission were from 0.4 eV too low to 1.4 eV too high. These figures are from before hydrogen was tethered to the anions in the melt. The channel's gap, which the barrier for electrons subtracts, is unchecked, as are the density, the permittivity and the bonds.", "properties": {}}, "caveats": ["The barriers rest on the dipoles of the film's faces, which the potential and the assumed amount of hydrogen set, and the standard errors leave that out. The potential feels no long-range field, and nothing keeps a film unpolarised. So a stack's barriers are for the film's middle, between faces whose own can differ by 2 eV. An insulator that is grown on a sheet may meet it quite differently, and its screening of the sheet's gap isn't included.", "A stack has a gap if r²SCAN gives it over 0.3 eV at its one k-point. The others are averaged in, and the mean is unsound if they are the majority.", "By our own rule, a cell is partly crystallised if its cations' strongest Bragg peak is over half a perfect crystal's. Glassy ones have 0.15 to 0.4 of it, and some lie between.", "The hybrid's gaps of these glasses can miss those of real films by about 2 eV either way. Silica's is 9.9 eV against a measured 8.9 (Afanas'ev and Stesmans, 2000).", "The quick quench leaves defects in some films, such as molecules of water, or silicon with under four anions."], "this_stack": {"electron_barrier_ev": 3.024, "hole_barrier_ev": 2.457, "r2scan_gap_at_one_k_point_ev": 2.3}, "mean_of_all_stacks": {"electron_barrier_ev": 2.714, "hole_barrier_ev": 2.768, "percent_with_a_gap": 100.0}, "partly_crystallised": false, "strongest_bragg_peak_of_the_cations": 0.142, "closest_pair_across_without_hydrogen": {"atoms": "Se–B", "angstrom": 3.2}, "hydrogens_on_no_anion": 0, "oxygens_with_two_or_more_hydrogens": 3, "quench_ps": 15.6, "structure_from_learned_potential": {"lattice_angstrom": [[11.424, 0.0, 0.0], [-5.712, 9.894, 0.0], [0.0, 0.0, 26.583]], "sites_fractional": [["W", 0.1725, 0.6649, 0.0725], ["Se", 0.838, 0.3317, 0.0096], ["Se", 0.8383, 0.331, 0.135], ["W", 0.3386, 0.9984, 0.0721], ["Se", 0.0054, 0.6651, 0.0108], ["Se", 0.0053, 0.6647, 0.135], ["W", 0.1712, 0.1637, 0.072], ["Se", 0.838, 0.8316, 0.0104], ["Se", 0.8377, 0.8314, 0.1354], ["W", 0.3385, 0.4996, 0.0717], ["Se", 0.0041, 0.1632, 0.01], ["Se", 0.0056, 0.1652, 0.1344], ["W", 0.5052, 0.8318, 0.0722], ["Se", 0.1708, 0.498, 0.0093], ["Se", 0.1711, 0.4969, 0.1342], ["W", 0.5063, 0.3319, 0.072], ["Se", 0.1707, 0.9969, 0.0096], ["Se", 0.1718, 0.9981, 0.1347], ["W", 0.6709, 0.6648, 0.0726], ["Se", 0.3387, 0.3313, 0.0099], ["Se", 0.3386, 0.3326, 0.1336], ["W", 0.8374, 0.9977, 0.0727], ["Se", 0.5058, 0.6657, 0.0093], ["Se", 0.504, 0.6649, 0.1349], ["W", 0.6717, 0.1648, 0.0723], ["Se", 0.3383, 0.8313, 0.0097], ["Se", 0.3387, 0.8319, 0.1348], ["W", 0.8378, 0.4977, 0.0726], ["Se", 0.5056, 0.1649, 0.0095], ["Se", 0.5048, 0.165, 0.1348], ["W", 0.0046, 0.8317, 0.0727], ["Se", 0.6727, 0.4991, 0.0098], ["Se", 0.6713, 0.4981, 0.1351], ["W", 0.0042, 0.3309, 0.072], ["Se", 0.6722, 0.9984, 0.0096], ["Se", 0.6711, 0.9983, 0.1351], ["O", 0.8666, 0.7449, 0.5262], ["Ca", 0.2806, 0.0764, 0.521], ["B", 0.8962, 0.6493, 0.9049], ["O", 0.9505, 0.3743, 0.8358], ["O", 0.182, 0.2828, 0.7581], ["Ca", 0.3375, 0.7873, 0.7276], ["B", 0.4285, 0.3541, 0.6037], ["B", 0.9047, 0.8713, 0.5121], ["B", 0.4203, 0.5156, 0.3435], ["O", 0.859, 0.5255, 0.906], ["O", 0.3946, 0.4608, 0.46], ["O", 0.4911, 0.0078, 0.2942], ["B", 0.9654, 0.4961, 0.5711], ["O", 0.535, 0.8261, 0.7581], ["O", 0.62, 0.38, 0.3955], ["O", 0.7019, 0.8739, 0.65], ["O", 0.5874, 0.443, 0.8362], ["B", 0.3927, 0.6631, 0.6461], ["O", 0.8082, 0.4934, 0.7504], ["O", 0.4407, 0.1034, 0.4375], ["O", 0.3587, 0.3805, 0.3363], ["O", 0.1829, 0.3715, 0.502], ["O", 0.9438, 0.134, 0.263], ["O", 0.0311, 0.9851, 0.5122], ["B", 0.9055, 0.6191, 0.7509], ["O", 0.6997, 0.098, 0.3417], ["B", 0.1774, 0.6433, 0.5205], ["Ca", 0.8781, 0.2685, 0.3031], ["O", 0.2501, 0.8967, 0.6787], ["O", 0.8269, 0.3958, 0.4245], ["Ca", 0.3383, 0.664, 0.4392], ["B", 0.7364, 0.2534, 0.7188], ["O", 0.7245, 0.6173, 0.6755], ["O", 0.7832, 0.3967, 0.3363], ["O", 0.8544, 0.9641, 0.8825], ["B", 0.1151, 0.7053, 0.7833], ["O", 0.2713, 0.0196, 0.6033], ["O", 0.514, 0.5012, 0.762], ["O", 0.8774, 0.1755, 0.5438], ["Ca", 0.618, 0.5674, 0.4331], ["O", 0.5233, 0.2503, 0.5458], ["B", 0.5785, 0.3876, 0.5386], ["B", 0.86, 0.7003, 0.6712], ["B", 0.1002, 0.5686, 0.2451], ["O", 0.6254, 0.0233, 0.616], ["B", 0.4114, 0.0591, 0.3125], ["O", 0.2219, 0.6559, 0.2374], ["O", 0.1162, 0.0703, 0.7988], ["B", 0.6068, 0.9061, 0.6371], ["O", 0.3042, 0.3125, 0.5842], ["O", 0.0936, 0.6224, 0.5629], ["B", 0.5912, 0.9559, 0.77], ["O", 0.1684, 0.6315, 0.3478], ["O", 0.6632, 0.0598, 0.4986], ["B", 0.1733, 0.958, 0.3495], ["B", 0.5366, 0.1467, 0.767], ["O", 0.2637, 0.3096, 0.8849], ["O", 0.5591, 0.589, 0.3476], ["B", 0.6096, 0.5417, 0.8016], ["O", 0.5051, 0.0125, 0.7644], ["Ca", 0.8471, 0.2303, 0.6262], ["B", 0.8366, 0.0342, 0.7726], ["Ca", 0.6075, 0.406, 0.7089], ["O", 0.7877, 0.6384, 0.2838], ["Ca", 0.3838, 0.5315, 0.5477], ["O", 0.1783, 0.0734, 0.3617], ["Ca", 0.9361, 0.9837, 0.6682], ["O", 0.9323, 0.7728, 0.9014], ["Ca", 0.0769, 0.1877, 0.5564], ["O", 0.7221, 0.0386, 0.7856], ["O", 0.1231, 0.62, 0.4737], ["Ca", 0.4977, 0.1364, 0.6229], ["Ca", 0.3705, 0.3139, 0.8087], ["O", 0.1563, 0.4465, 0.4006], ["B", 0.931, 0.8007, 0.3822], ["B", 0.088, 0.1633, 0.7806], ["B", 0.4083, 0.9743, 0.4527], ["B", 0.0952, 0.3419, 0.3668], ["O", 0.0604, 0.8325, 0.3599], ["Ca", 0.6401, 0.7227, 0.7277], ["O", 0.9768, 0.4896, 0.2554], ["O", 0.9816, 0.6815, 0.795], ["Ca", 0.1016, 0.6677, 0.6502], ["B", 0.2239, 0.9862, 0.6512], ["O", 0.9376, 0.4635, 0.6198], ["B", 0.6613, 0.7973, 0.4908], ["O", 0.0195, 0.2104, 0.3695], ["O", 0.4399, 0.1809, 0.7666], ["Ca", 0.4913, 0.8864, 0.5452], ["O", 0.4516, 0.5935, 0.6301], ["Ca", 0.2319, 0.9968, 0.753], ["O", 0.4477, 0.189, 0.3124], ["O", 0.5936, 0.7488, 0.5348], ["B", 0.2715, 0.3504, 0.473], ["B", 0.8039, 0.1222, 0.5017], ["Ca", 0.0147, 0.0707, 0.4311], ["O", 0.5846, 0.8711, 0.3109], ["O", 0.3509, 0.5894, 0.3466], ["O", 0.5424, 0.4546, 0.5747], ["O", 0.2689, 0.6143, 0.6674], ["O", 0.8845, 0.8873, 0.3771], ["O", 0.6729, 0.2437, 0.7676], ["Ca", 0.6683, 0.9805, 0.4168], ["O", 0.1219, 0.611, 0.7536], ["O", 0.8626, 0.6742, 0.4017], ["Ca", 0.1478, 0.2051, 0.301], ["O", 0.2805, 0.9517, 0.3254], ["O", 0.7183, 0.6688, 0.8006], ["O", 0.8568, 0.2639, 0.714], ["Ca", 0.3825, 0.2363, 0.3963], ["O", 0.5955, 0.7608, 0.4455], ["O", 0.95, 0.7041, 0.7089], ["Ca", 0.7243, 0.7882, 0.3174], ["Ca", 0.6014, 0.4231, 0.3119], ["O", 0.6581, 0.2457, 0.6789], ["O", 0.0238, 0.1901, 0.6375], ["O", 0.2397, 0.2193, 0.4618], ["O", 0.6581, 0.457, 0.4997], ["O", 0.9163, 0.7903, 0.634], ["Ca", 0.9622, 0.6066, 0.333], ["Ca", 0.9131, 0.8482, 0.8225], ["Ca", 0.0408, 0.385, 0.7556], ["O", 0.8908, 0.4297, 0.5305], ["O", 0.9584, 0.1495, 0.7858], ["O", 0.4481, 0.3105, 0.6482], ["B", 0.9739, 0.3047, 0.8668], ["O", 0.3084, 0.6749, 0.528], ["O", 0.3555, 0.9371, 0.5004], ["O", 0.2222, 0.824, 0.7944], ["O", 0.8014, 0.8914, 0.4895], ["Ca", 0.2288, 0.2772, 0.67], ["O", 0.4362, 0.8916, 0.4231], ["O", 0.8691, 0.1466, 0.4553], ["O", 0.1232, 0.4062, 0.3192], ["B", 0.6009, 0.9968, 0.3159], ["O", 0.2937, 0.1943, 0.2436], ["Ca", 0.7729, 0.4225, 0.8305], ["Ca", 0.9035, 0.5993, 0.4816], ["O", 0.8404, 0.9307, 0.7498], ["O", 0.1672, 0.0508, 0.6778], ["Ca", 0.6462, 0.2523, 0.4767], ["Ca", 0.9997, 0.3782, 0.4684], ["Ca", 0.6989, 0.6944, 0.5966], ["O", 0.003, 0.2387, 0.8968], ["B", 0.203, 0.5334, 0.3502], ["B", 0.7445, 0.3886, 0.3861], ["O", 0.4655, 0.8088, 0.6417], ["Ca", 0.351, 0.7773, 0.3045], ["H", 0.8173, 0.6435, 0.2496], ["H", 0.3188, 0.1922, 0.2092], ["H", 0.3614, 0.1915, 0.2671], ["H", 0.9339, 0.1162, 0.2274], ["H", 0.8588, 0.9196, 0.9127], ["H", 0.9055, 0.0615, 0.8892], ["H", 0.1669, 0.2765, 0.8912], ["H", 0.3069, 0.3348, 0.9174]]}, "structure_after_r2scan": {"lattice_angstrom": [[11.424, 0.0, 0.0], [-5.712, 9.894, 0.0], [0.0, 0.0, 26.583]], "sites_fractional": [["W", 0.2028, 0.6962, 0.077], ["Se", 0.8691, 0.3626, 0.0138], ["Se", 0.8691, 0.3623, 0.1399], ["W", 0.3699, 0.0294, 0.0764], ["Se", 0.0359, 0.6957, 0.0143], ["Se", 0.0358, 0.6961, 0.1397], ["W", 0.2026, 0.1963, 0.0767], ["Se", 0.8686, 0.8627, 0.0143], ["Se", 0.8689, 0.8625, 0.1401], ["W", 0.369, 0.5302, 0.0764], ["Se", 0.0354, 0.1952, 0.0141], ["Se", 0.0367, 0.1965, 0.1398], ["W", 0.5359, 0.8631, 0.0769], ["Se", 0.2015, 0.5291, 0.0137], ["Se", 0.202, 0.5287, 0.1394], ["W", 0.5364, 0.3631, 0.0766], ["Se", 0.2019, 0.0288, 0.0138], ["Se", 0.2029, 0.0286, 0.1388], ["W", 0.7022, 0.6959, 0.0771], ["Se", 0.3694, 0.3632, 0.0138], ["Se", 0.3701, 0.3645, 0.1389], ["W", 0.8692, 0.0294, 0.0773], ["Se", 0.5365, 0.6968, 0.014], ["Se", 0.535, 0.696, 0.1398], ["W", 0.7028, 0.1963, 0.0769], ["Se", 0.3693, 0.8623, 0.0138], ["Se", 0.3694, 0.8633, 0.1396], ["W", 0.8692, 0.5289, 0.077], ["Se", 0.5366, 0.1964, 0.0137], ["Se", 0.5356, 0.1963, 0.1396], ["W", 0.035, 0.862, 0.0768], ["Se", 0.7033, 0.5302, 0.014], ["Se", 0.7024, 0.5289, 0.1399], ["W", 0.0353, 0.3621, 0.0768], ["Se", 0.7031, 0.0297, 0.0141], ["Se", 0.7022, 0.0296, 0.14], ["O", 0.8121, 0.7213, 0.5194], ["Ca", 0.2982, 0.0743, 0.5159], ["B", 0.9075, 0.6405, 0.9037], ["O", 0.9669, 0.3679, 0.8312], ["O", 0.1908, 0.258, 0.7527], ["Ca", 0.334, 0.7588, 0.7239], ["B", 0.4202, 0.3357, 0.5959], ["B", 0.8526, 0.8491, 0.5051], ["B", 0.4217, 0.5433, 0.3435], ["O", 0.8711, 0.5168, 0.9048], ["O", 0.3849, 0.424, 0.4619], ["O", 0.4978, 0.0428, 0.3011], ["B", 0.9258, 0.4523, 0.5693], ["O", 0.5307, 0.8021, 0.7594], ["O", 0.6185, 0.3993, 0.3911], ["O", 0.6943, 0.8487, 0.6507], ["O", 0.5892, 0.421, 0.8364], ["B", 0.377, 0.6198, 0.6472], ["O", 0.7897, 0.4736, 0.7492], ["O", 0.4314, 0.112, 0.4372], ["O", 0.3587, 0.4068, 0.3378], ["O", 0.1656, 0.3525, 0.4992], ["O", 0.9322, 0.1471, 0.2723], ["O", 0.9781, 0.9605, 0.506], ["B", 0.8909, 0.5972, 0.7473], ["O", 0.6939, 0.1327, 0.3567], ["B", 0.1429, 0.6204, 0.5262], ["Ca", 0.8736, 0.2859, 0.3148], ["O", 0.2343, 0.8462, 0.6711], ["O", 0.8262, 0.4055, 0.417], ["Ca", 0.3033, 0.705, 0.4428], ["B", 0.7405, 0.244, 0.7225], ["O", 0.7067, 0.5903, 0.6724], ["O", 0.7798, 0.4207, 0.3305], ["O", 0.8751, 0.9598, 0.88], ["B", 0.1059, 0.6853, 0.7771], ["O", 0.3084, 0.9845, 0.5958], ["O", 0.5134, 0.4825, 0.7636], ["O", 0.8462, 0.133, 0.5509], ["Ca", 0.6089, 0.5784, 0.4345], ["O", 0.5218, 0.2399, 0.5388], ["B", 0.5694, 0.376, 0.5305], ["B", 0.842, 0.6675, 0.6654], ["B", 0.1261, 0.6187, 0.2491], ["O", 0.6015, 0.9883, 0.6216], ["B", 0.4089, 0.088, 0.3136], ["O", 0.2496, 0.7038, 0.2442], ["O", 0.1186, 0.0428, 0.7913], ["B", 0.5913, 0.8717, 0.6397], ["O", 0.2925, 0.2807, 0.5773], ["O", 0.054, 0.5818, 0.5673], ["B", 0.5918, 0.9349, 0.7655], ["O", 0.1694, 0.6574, 0.3547], ["O", 0.635, 0.0424, 0.5028], ["B", 0.1659, 0.982, 0.3482], ["B", 0.5387, 0.1268, 0.7639], ["O", 0.2739, 0.2983, 0.8826], ["O", 0.5607, 0.6162, 0.3476], ["B", 0.6096, 0.522, 0.8031], ["O", 0.5063, 0.9922, 0.7596], ["Ca", 0.8321, 0.1841, 0.6328], ["B", 0.8421, 0.013, 0.7659], ["Ca", 0.592, 0.3821, 0.7064], ["O", 0.7875, 0.6645, 0.2821], ["Ca", 0.3632, 0.5187, 0.5424], ["O", 0.1699, 0.0964, 0.3616], ["Ca", 0.9389, 0.9463, 0.6625], ["O", 0.9429, 0.7639, 0.9005], ["Ca", 0.0549, 0.1612, 0.5527], ["O", 0.7273, 0.02, 0.7756], ["O", 0.0923, 0.6099, 0.479], ["Ca", 0.5258, 0.1464, 0.6162], ["Ca", 0.3738, 0.2886, 0.807], ["O", 0.1743, 0.4801, 0.4044], ["B", 0.922, 0.815, 0.3816], ["B", 0.093, 0.1388, 0.7742], ["B", 0.4005, 0.979, 0.4404], ["B", 0.1031, 0.3742, 0.3725], ["O", 0.0532, 0.8552, 0.358], ["Ca", 0.6396, 0.7025, 0.7294], ["O", 0.0006, 0.5416, 0.2564], ["O", 0.9734, 0.6615, 0.7901], ["Ca", 0.0742, 0.6078, 0.6543], ["B", 0.2378, 0.9475, 0.641], ["O", 0.8942, 0.4078, 0.6168], ["B", 0.6078, 0.7809, 0.4942], ["O", 0.0198, 0.2445, 0.3797], ["O", 0.4409, 0.1603, 0.7611], ["Ca", 0.4494, 0.8735, 0.5529], ["O", 0.4307, 0.5509, 0.6263], ["Ca", 0.235, 0.9743, 0.7422], ["O", 0.4389, 0.216, 0.311], ["O", 0.5611, 0.7418, 0.5415], ["B", 0.2564, 0.3245, 0.4749], ["B", 0.7756, 0.1016, 0.5076], ["Ca", 0.0022, 0.0766, 0.4308], ["O", 0.5983, 0.9126, 0.3217], ["O", 0.3526, 0.6166, 0.3443], ["O", 0.5273, 0.4394, 0.5657], ["O", 0.2538, 0.567, 0.6703], ["O", 0.8684, 0.8969, 0.3773], ["O", 0.6744, 0.2225, 0.7712], ["Ca", 0.6563, 0.9646, 0.4186], ["O", 0.1088, 0.5894, 0.747], ["O", 0.8616, 0.6897, 0.4018], ["Ca", 0.1463, 0.2352, 0.3047], ["O", 0.2753, 0.9787, 0.3242], ["O", 0.7164, 0.6508, 0.8032], ["O", 0.8666, 0.2698, 0.7164], ["Ca", 0.38, 0.2578, 0.3988], ["O", 0.5251, 0.74, 0.453], ["O", 0.9335, 0.6773, 0.704], ["Ca", 0.723, 0.8142, 0.3123], ["Ca", 0.5979, 0.4487, 0.3095], ["O", 0.6552, 0.2239, 0.6833], ["O", 0.0167, 0.1552, 0.6373], ["O", 0.2176, 0.1902, 0.4657], ["O", 0.6492, 0.4452, 0.492], ["O", 0.897, 0.7497, 0.626], ["Ca", 0.9631, 0.6299, 0.3322], ["Ca", 0.9178, 0.8313, 0.8201], ["Ca", 0.061, 0.3712, 0.751], ["O", 0.8608, 0.3986, 0.5255], ["O", 0.9646, 0.1286, 0.779], ["O", 0.4496, 0.2961, 0.6399], ["B", 0.9893, 0.2994, 0.863], ["O", 0.2752, 0.6594, 0.5341], ["O", 0.3384, 0.9083, 0.4839], ["O", 0.2151, 0.8029, 0.7878], ["O", 0.7461, 0.865, 0.4826], ["Ca", 0.2269, 0.2467, 0.6628], ["O", 0.4298, 0.9137, 0.403], ["O", 0.8445, 0.1415, 0.4612], ["O", 0.1205, 0.4309, 0.3241], ["B", 0.6037, 0.0342, 0.3273], ["O", 0.2732, 0.2062, 0.2448], ["Ca", 0.78, 0.4088, 0.8294], ["Ca", 0.8814, 0.5894, 0.4808], ["O", 0.8459, 0.9064, 0.7458], ["O", 0.1809, 0.0205, 0.6623], ["Ca", 0.6535, 0.247, 0.4701], ["Ca", 0.9895, 0.372, 0.4632], ["Ca", 0.6742, 0.6697, 0.5945], ["O", 0.0169, 0.2335, 0.8938], ["B", 0.2089, 0.562, 0.3534], ["B", 0.7405, 0.4052, 0.3807], ["O", 0.4527, 0.7662, 0.6469], ["Ca", 0.3612, 0.8168, 0.3184], ["H", 0.8219, 0.666, 0.2489], ["H", 0.2562, 0.1404, 0.2189], ["H", 0.343, 0.2074, 0.2688], ["H", 0.9182, 0.1296, 0.2368], ["H", 0.8906, 0.9204, 0.9096], ["H", 0.9238, 0.058, 0.8852], ["H", 0.1787, 0.2709, 0.8902], ["H", 0.3267, 0.3484, 0.9114]]}, "definitions": "The barrier for holes is the channel's valence edge less the insulator's, and that for electrons is the insulator's conduction edge less the channel's. By our own rule, the glass's valence edge passes over one filled level for every 20 anions, which in oxides usually puts it 0.2 to 0.7 eV under the highest, and with nitrogen can put it further. Its conduction edge passes over up to as many empty levels that are spread over fewer than ten atoms.", "run_times": ["r²SCAN and HSE06 on the channel in our DFT code, 2 runs (3 to 12 atoms): 24 to 45 s each on 16 vCPUs (AMD EPYC, Intel Xeon).", "melt, quench and vibrations of the glass with PET-MAD, 6 runs (126 atoms): 2,785 to 2,914 s each on 4 vCPUs (AMD EPYC).", "r²SCAN relaxation of the glass in our DFT code, 6 runs (126 atoms): 351 to 1,269 s each on 16 vCPUs (AMD EPYC).", "levels of the glass in our DFT code, once with HSE06 and twice with dielectric-dependent PBE0, 6 runs (126 atoms): 346 to 601 s each on 16 vCPUs (AMD EPYC, Intel Xeon).", "melt and quench of the film with PET-MAD, 16 runs (156 atoms): 1,121 to 3,226 s each on 4 vCPUs (AMD EPYC, Intel Xeon).", "relaxation of the sheet on the film with PET-MAD and D3, 16 runs (192 atoms): 488 to 885 s each on 4 vCPUs (AMD EPYC).", "r²SCAN+rVV10 relaxation of the stack in our DFT code, 16 runs (192 atoms): 88 to 141 s each on 16 vCPUs (AMD EPYC)."]}